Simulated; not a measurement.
{"formula": "Sc2S3", "space_group": "C2/m", "property": "point defect", "of": {"defect": "O on S's site", "site": ["S", "4i", 0.2622, 0, 0.7556]}, "method": {"name": "HSE06 supercell at one k-point, with the atoms held where r²SCAN left them after a search in PBEsol, and corrected for its size", "program": "VASP 6.6.1, with our DFT code for the band gap and the permittivities, and pydefect 0.10.1 for the correction"}, "notes": ["VASP then ran HSE06 on one of the defect's structures and on the perfect cell, with the atoms held. Those are the states that were stable in r²SCAN or might become so, and the hybrid hasn't tested any other charge. The valence-band top is the perfect cell's highest level, moved by r²SCAN's step from its k-point to the true top, and the gap of 1.9 eV is HSE06's by our DFT code.", "An electron that might trap itself beside it wasn't sought. Only the nearest neighbours are listed, so longer bonds may be left out.", "The remaining notes are on the crystal's structure and ground state.", "The gap in r²SCAN is typically 20 to 30% too narrow, by our tests."], "caution": "Some of these results are doubtful; see the notes after them.", "values": {"host_band_gap_eV": 1.92, "stable_charges": [0], "transition_levels": []}, "structure": {"cell": {"a": 6.404, "b": 11.076, "c": 6.37, "beta": 109.55}, "sites": [["Sc", "2a", 0, 0, 0], ["Sc", "2d", 0, 0.5, 0.5], ["Sc", "4g", 0, 0.3328, 0], ["S", "4i", 0.2622, 0, 0.7556], ["S", "8j", 0.2487, 0.338, 0.7595]], "relaxed_in": "r²SCAN", "starting_structure": "a calculated one from the Materials Project"}, "ground_state": {"method": "r²SCAN", "program": "our DFT code", "energy_above_hull_meV_per_atom": 0, "magnetic_order": "none"}, "notes_on_the_results": {"notes": ["Charges from +2 to −2 were calculated, in a supercell of 50 atoms whose images lie 10.4 Å apart. There, at one mean-value k-point, away from Γ, VASP relaxed 18 defect structures with PBEsol, and then, with r²SCAN, the best at each charge that the defect held. A relaxation stops, often at its first step in the second functional, once it is predicted to gain under 4 meV more in the first or 8 meV in the second, and that gain is counted. One that runs out of steps may have up to 50 meV left. The size correction (after Kumagai and Oba) uses a static permittivity of 20 to 22 by axis. Of two sites it is on the one that is lowest at a charge of 0, by 0.12 eV in PBEsol. Its other charges were started only there, and on another site its levels may differ.", "The defect is neutral at every Fermi level, with no level found in the gap. No positive state was found to be stable in the gap. No negative state was found to be stable in the gap.", "Counting from the valence-band top, the study from r²SCAN's energies, in the same gap, has no level in the gap.", "At a charge of 0, it has 3 Sc at 2.03 to 2.06 Å, where S had 4 Sc at 2.57 to 2.64 Å (of which 1 Sc is now 3.43 Å away), and lies 0.7 Å off the site.", "Another form of this crystal is 4 meV per atom lower, so this one may be unstable to a distortion that this supercell can't hold."], "on_the_method": {"known_error": "This sort of defect wasn't checked systematically, but donors' levels deeper than 0.1 eV were 0.3 eV from measured ones on average, and anion vacancies' 0.5 eV."}}, "run_times": {"this_property": ["Our DFT code, r²SCAN single point (10 atoms, 36 k-points): 8 s on 4 vCPUs (AMD EPYC).", "Our DFT code, HSE06 single point with band energies (10 atoms, 80 k-points, bands at 2 k-points): 86 s on 16 vCPUs (AMD EPYC).", "Our DFT code, r²SCAN single point with band energies (10 atoms, 100 k-points, bands at 4 k-points): 8 s on 4 vCPUs (AMD EPYC).", "Our DFT code, r²SCAN DFPT Γ-point phonons, permittivity and Born charges with their ground state (10 atoms, 80 k-points, further k-points of its own for the field's response): 44 s on 16 vCPUs (AMD EPYC).", "pydefect, finite-size charge corrections, 18 runs: 2 to 3 s each on 4 vCPUs (AMD EPYC), summing to 38 s.", "Its runs, timed or not, include those on the perfect crystal, and the semilocal search for the defect's structures."]}}